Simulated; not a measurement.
{"formula": "V3Mn2Fe", "space_group": "P4/mmm", "property": "magnetic moments under pressure", "method": {"name": "r²SCAN, from cells of slightly less and more volume with the shape and atoms relaxed, at 0 K", "program": "dft", "known_error": "In our tests of r²SCAN on three strongly magnetic metals, the net moment's fall with pressure was within 12% of the measured one in two of them, but three times too small in YFe₂, and in 29 crystals whose d ln m/d ln V was 1 or more, another meta-GGA found no magnetic order in half, and typically differed by a factor of two in the rest."}, "notes": ["r²SCAN can give V, Cr or Mn moments that are too large, or that the real metal lacks, and may then make it far too soft. In one test, on ten metals in which a third or more of the atoms were of those elements and had at least 1 μB, three bulk moduli were 24 to 43% below the measured ones, and the rest within 18%.", "The remaining notes are on the crystal's structure and ground state.", "r²SCAN puts the magnetic metals Cr, Fe and Co too low in energy beside many of their compounds, so one that has been made can seem unstable, most of all where that element is among its competing phases.", "r²SCAN can give a metal moments that are too large, or that the real one lacks, and can choose the wrong order.", "r²SCAN's large moments on V made several metals' volumes over 5% too large in our tests."], "structure": {"cell": {"a": 2.977, "c": 8.978}, "sites": [["V", "1a", 0, 0, 0], ["V", "2g", 0, 0, 0.3364], ["Mn", "2h", 0.5, 0.5, 0.1661], ["Fe", "1d", 0.5, 0.5, 0.5]], "relaxed_in": "r²SCAN", "starting_structure": "a calculated one from the Alexandria database"}, "values": {"log_moment_slope_with_log_volume": 1.64, "hydrostatic_bulk_modulus_GPa": 97.9}, "ground_state": {"method": "r²SCAN", "program": "dft", "energy_above_hull_meV_per_atom": 9, "magnetic_order": "ferrimagnetic"}, "notes_on_the_results": {"notes": ["With 2% less and more volume (steps of 0.02 in ln V), and the shape and atoms relaxed, in the same magnetic order, the pressure changes by +2.02 and −1.90 GPa, which is a bulk modulus of 97.9 GPa. Each 1% of volume changes a by 0.35% and c by 0.30%.", "The integral of the spin density's size, which is 2.60 μB per atom, changes by −3.40% when squeezed and by +3.17% when stretched, so d ln m/d ln V is 1.64. The net moment changes by −0.045 and +0.036 μB per formula unit."]}, "run_times": {"this_property": ["r²SCAN relaxation in a fixed cell, 5 runs (6 atoms, 1,152 k-points, spin-polarised): from 8 s (1 step) to 17 s (3 steps) on 16 vCPUs (AMD EPYC), summing to 66 s."]}}